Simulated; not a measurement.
{"formula": "LaRhPdGe2", "space_group": "P4/nmm", "property": "plasma frequency and Fermi velocity", "method": {"name": "r²SCAN", "program": "The DFT code and BoltzTraP2 26.3.1", "known_error": "In our tests on 28 metals, its plasma frequencies missed the measured ones by 13% in the median and were mostly too high, most of all in the magnets Fe and FeSn, at 1.7 and 2.6 times the measured."}, "notes": ["BoltzTraP2 interpolated the bands from 276 irreducible k-points. The sums over the Fermi surface are at 300 K, without spin–orbit coupling. The plasma frequency is Drude's, unscreened. All electrons are taken to have one mean free path λ, which isn't calculated. Correlations that make electrons heavier are left out."], "values": {"plasma_frequency_eV": 4.44, "rms_fermi_velocity_1e5_m_per_s": 5.01, "resistivity_times_mean_free_path_1e-16_ohm_m2": 13.0, "lowest_plasma_frequency_eV": 2.91, "highest_plasma_frequency_eV": 5.04, "resistivity_times_mean_free_path_along_best_axis_1e-16_ohm_m2": 10.2, "resistivity_times_mean_free_path_along_worst_axis_1e-16_ohm_m2": 28.9}, "structure": {"origin_choice": 2, "cell": {"a": 4.395, "c": 9.884}, "sites": [["La", "2c", 0.25, 0.25, 0.2562], ["Rh", "2c", 0.25, 0.25, 0.621], ["Pd", "2a", 0.75, 0.25, 0], ["Ge", "2b", 0.75, 0.25, 0.5], ["Ge", "2c", 0.25, 0.25, 0.8674]], "relaxed_in": "r²SCAN", "starting_structure": "a calculated one from the Alexandria database"}, "ground_state": {"method": "r²SCAN", "program": "dft", "energy_above_hull_meV_per_atom": 15, "magnetic_order": "none"}, "notes_on_the_results": {"notes": ["The plasma frequency is 5.04 eV in the ab plane and 2.91 along c, with a root mean square of 4.44. On their own k-mesh, these sums have 0.57 states per eV and atom at the Fermi level.", "The resistivity times λ is 10.2 × 10⁻¹⁶ Ω m² in the ab plane and 28.9 along c, with a harmonic mean of 13.0.", "The remaining notes are on the crystal's structure and ground state.", "Another structure of this formula, one from the Materials Project in space group P4/nmm too but with its atoms arranged differently, lies 12 meV per atom below the crystal."]}, "run_times": {"this_property": ["r²SCAN single point with band energies (10 atoms, 256 k-points, bands at 50 k-points): 17 s on 4 vCPUs (AMD EPYC).", "r²SCAN single point with band energies, 4 runs (10 atoms, 256 k-points): from 11 s (bands at 126 k-points) to 22 s (bands at 320 k-points) on 16 vCPUs (AMD EPYC), summing to 65 s.", "BoltzTraP2, band interpolation and Boltzmann transport, 3 runs (10 atoms, 8 bands): from 5 s (50 irreducible k-points) to 7 s (276 irreducible k-points) on 4 vCPUs (AMD EPYC), summing to 18 s.", "Together these used 20 vCPU-minutes."]}}